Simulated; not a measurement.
{"formula": "Sb2Se3", "space_group": "Pnma", "property": "a dopant's or impurity's charge states, levels and formation energy", "of": {"defect": "Sr on Sb's site", "site": ["Sb", "4c", 0.0304, 0.25, 0.171]}, "series": ["Guests on Sb's site in Sb2Se3 (Pnma)", "Sr on Sb's site in different crystals"], "results": {"r²SCAN+rVV10": {"method": {"name": "r²SCAN+rVV10 supercell at one k-point, searched from several starting structures in PBEsol, corrected for its size, and set against HSE06's band edges, with the energies of the states that are stable or nearly so from a larger supercell of 120 atoms at four k-points", "program": "VASP 6.6.1 for the supercells and the alignment of the band edges, and our DFT code for the host's permittivities, gap in HSE06 and competing phases, with our own scripts for the search, the relaxations and the size correction", "known_error": "As it's run here, 23 levels of single acceptors were 0.20 eV from measured ones on average, or 48% of their mean depth, and mostly too deep. It gave no value for 1 more, which may be the harder ones. The tests of the method as it's run here weren't blind: the calculation, and our rules for which values count, were refined after results on those cases had been seen, though nothing was fitted to them. With earlier builds and no larger supercell, a blind test missed our pass mark on 15 acceptors, whose depths were 0.20 eV from measured ones on average (75% of the mean depth), and mostly too large. Formation energies were checked only for 8 interstitial 3d metals in Si, and were 0.43 eV (16%) from measured ones on average, and mostly too low.", "formation_energies": "They are VASP's, all lowered by 0.01 eV, which is our DFT code's difference from it on single points at a charge of −1, each with its own elements. That is because VASP's PAW files here are lighter."}, "values": {"host_band_gap_in_HSE06_eV": 1.41, "stable_charges": [1, -1], "transition_levels": [{"charges": "+1/-1", "above_valence_band_eV": 0.29, "below_conduction_band_eV": 1.12}], "formation_energy_with_fermi_level_at_valence_band_top_eV": {"+1": 0.39, "0": 0.97, "-1": 0.98}, "formation_energy_with_fermi_level_in_mid_gap_eV": 0.27, "growth_for_these_energies": {"favours_the_defect": "most", "chemical_potentials_from_elements_at_0_K_eV": {"Sr": -4.87, "Sb": -0.71}, "in_equilibrium_with": ["solid SrSbSe₃ from the Materials Project"]}}, "bader_charges": {"method": "Bader's partition of r²SCAN+rVV10's density in our DFT code, on VASP's structures and spins, in units of e. They are usually much smaller than formal charges.", "by_the_cell's_charge": {"+1": {"guest": 1.49, "atom_that_it_replaces": 1.01, "nearest_neighbours": [{"element": "Se", "count": 7, "mean_charge": -0.68, "in_the_perfect_crystal": -0.67}]}, "−1": {"guest": 1.5, "atom_that_it_replaces": 1.01, "nearest_neighbours": [{"element": "Se", "count": 7, "mean_charge": -0.8, "in_the_perfect_crystal": -0.67}]}}}, "second_code": {"method": "Our DFT code repeated the stable states in r²SCAN+rVV10 as single points on VASP's structures and spins, with its own PAW files and its own energies of the elements. It then searched each for a lower electronic state, with the spin free and the atoms held. The structures, the band edges, any change in a larger supercell and any hydrogen-like estimate are taken from the first calculation, so those aren't checked.", "levels_above_valence_band": {"(+1/−1)": {"VASP_eV": 0.29, "dft_eV": 0.31, "difference_as_percent_of_the_gap": 0.8}}, "formation_energy_from_the_elements_in_mid_gap": {"VASP_eV": -3.88, "dft_eV": -3.88, "difference_as_percent": -0.1}, "search_by_charge": {"+1": "It found no state more than 0.05 eV lower.", "−1": "It found no state more than 0.05 eV lower."}}}, "HSE06": {"method": {"name": "HSE06 supercell at one k-point, with the atoms relaxed from where r²SCAN+rVV10 left them after a search in PBEsol, and corrected for its size, with r²SCAN+rVV10's changes of energy in a larger supercell of 120 atoms at four k-points", "program": "Our DFT code, after the semilocal runs in VASP 6.6.1, with our own scripts for the search, the relaxations and the size correction", "known_error": "As it's run here, 22 levels of single acceptors were 0.12 eV from measured ones on average, or 29% of their mean depth. It gave no value for 2 more, which may be the harder ones. The tests of the method as it's run here weren't blind: the calculation, and our rules for which values count, were refined after results on those cases had been seen, though nothing was fitted to them."}, "values": {"host_band_gap_eV": 1.44, "stable_charges": [1, -1], "transition_levels": [{"charges": "+1/-1", "above_valence_band_eV": 0.37, "below_conduction_band_eV": 1.07}]}}, "DD-RSH-CAM": {"method": {"name": "DD-RSH-CAM supercell at one k-point, with the atoms relaxed from where r²SCAN+rVV10 left them after a search in PBEsol, and corrected for its size, with r²SCAN+rVV10's changes of energy in a larger supercell of 120 atoms at four k-points", "program": "Our DFT code, after the semilocal runs in VASP 6.6.1, with our own scripts for the search, the relaxations and the size correction", "known_error": "As it's run here, 20 levels of single acceptors were 0.53 eV from measured ones on average, or 122% of their mean depth, and mostly too deep. We count that as a miss. It gave no value for 4 more, which may be the harder ones. The tests of the method as it's run here weren't blind: the calculation, and our rules for which values count, were refined after results on those cases had been seen, though nothing was fitted to them."}, "values": {"host_band_gap_eV": 1.37, "stable_charges": [1, -1], "transition_levels": [{"charges": "+1/-1", "above_valence_band_eV": 0.33, "below_conduction_band_eV": 1.04}]}}}, "agreement": "The functionals r²SCAN+rVV10, HSE06 and DD-RSH-CAM agree that this defect can turn positive (a donor level) or negative (an acceptor level), and that it is stable at a charge of +1 and −1. A level counts here however deep it is, and needn't dope the crystal. The one level that can be compared is (+1/−1): r²SCAN+rVV10, HSE06 and DD-RSH-CAM put it 21%, 26% and 24% of the way up their gaps, and differ by 5% of the gap. These results aren't independent: the hybrids start from r²SCAN+rVV10's structures and spins, or from each other's, and try no other charge, and r²SCAN+rVV10 takes HSE06's band edges.", "formation_energy_from_the_elements_in_mid_gap": {"about": "The guest comes from its element at 0 K, and any atom that it replaces returns to its own, so no compound limits their chemical potentials. The Fermi level is in the middle of HSE06's gap, and each method has its own lowest charge there. The elements have r²SCAN's structures and magnetic orders in each method, but for weak moments and moves worth under 0.05 eV, and any change that r²SCAN found in a larger supercell is added in each. Unless it's noted otherwise, the r²SCAN and rev-vdW-DF2 values are VASP's, shifted by our DFT code's difference from it on single points in r²SCAN. The HSE06 value comes from the same code and supercells as its levels, with no dispersion forces. The rev-vdW-DF2 value comes from single points in VASP on r²SCAN's structures and spins, at each charge within 0.5 eV of the lowest in r²SCAN. HSE06's and rev-vdW-DF2's formation energies haven't been checked against measurements.", "r²SCAN+rVV10": {"program": "VASP, shifted towards our DFT code", "charge": -1, "energy_eV": -3.88}, "HSE06": {"program": "our DFT code", "charge": -1, "energy_eV": -3.66, "by_charge_with_fermi_level_at_valence_band_top_eV": {"+1": -3.69, "−1": -2.94}}, "rev-vdW-DF2": {"program": "VASP, shifted towards our DFT code", "charge": -1, "energy_eV": -3.42}, "agreement": {"on_the_sign": "they agree", "spread_eV": 0.46, "spread_as_percent_of_the_mean_size": 13}}, "explaining_quantities": {"about": "These are for the first supercell, and the charges that came out stable, except those whose energy is only an estimate. Each functional relaxes from the last one's structure, and stops once it's predicted to gain under 8 meV more (16 in r²SCAN, after its first step), so distances may be a few hundredths of an Å off its own minimum, or still the last one's. One k-point can split bonds that should be equal, by as much as 6% for a soft centre in a narrow gap, and so a splitting of that size doesn't show a real distortion. A guest's move off its site may be false too. Orbitals are Kohn–Sham ones at the supercell's one k-point, which misses the band edges, and count from that functional's own valence-band top with no correction for the cell's charge, so they aren't transition levels. The nearest atoms needn't all be bonded.", "host_band_edges_on_r²SCAN+rVV10's_structure_with_the_mean_potentials_aligned": {"r²SCAN+rVV10": {"valence_band_top_eV": 0.0, "conduction_band_bottom_eV": 1.09}, "HSE06": {"valence_band_top_eV": -0.21, "conduction_band_bottom_eV": 1.21}}, "host_static_permittivity_in_r²SCAN_principal_values": [12.8, 101.4, 108.6], "r²SCAN+rVV10": {"moments_and_shares": "within VASP's atomic spheres", "nearest_atoms_of_the_replaced_atom_Å": {"Se": [2.67, 2.68, 2.69, 3.2, 3.22, 3.25]}, "by_charge": {"+1": {"nearest_atoms_Å": {"Se": [3.04, 3.04, 3.05, 3.1, 3.13, 3.14, 3.19]}, "guest_off_its_site_Å": 0.7, "largest_move_of_a_host_atom_Å": 0.83, "the_cell's_moment_μB": 0, "highest_filled_orbital": {"eV": -0.13, "percent_on_the_guest": 0}, "lowest_empty_orbital": {"eV": 1.16, "percent_on_the_guest": 0}}, "-1": {"nearest_atoms_Å": {"Se": [3.07, 3.08, 3.09, 3.11, 3.11, 3.14, 3.42]}, "guest_off_its_site_Å": 0.43, "largest_move_of_a_host_atom_Å": 0.21, "the_cell's_moment_μB": 0, "highest_filled_orbital": {"eV": -0.04, "percent_on_the_guest": 0}, "lowest_empty_orbital": {"eV": 1.41, "percent_on_the_guest": 0}}}}, "HSE06": {"moments_and_shares": "Hirshfeld's and Voronoi's, in our DFT code", "nearest_atoms_of_the_replaced_atom_Å": {"Se": [2.64, 2.66, 2.67, 3.21, 3.25, 3.26]}, "by_charge": {"+1": {"nearest_atoms_Å": {"Se": [3.05, 3.06, 3.06, 3.11, 3.13, 3.14, 3.2]}, "guest_off_its_site_Å": 0.73, "largest_move_of_a_host_atom_Å": 0.88, "the_cell's_moment_μB": 0, "highest_filled_orbital": {"eV": -0.13, "percent_on_the_guest": 0}, "lowest_empty_orbital": {"eV": 1.64, "percent_on_the_guest": 0}}, "-1": {"nearest_atoms_Å": {"Se": [3.07, 3.09, 3.09, 3.11, 3.12, 3.14, 3.44]}, "guest_off_its_site_Å": 0.46, "largest_move_of_a_host_atom_Å": 0.22, "the_cell's_moment_μB": 0, "highest_filled_orbital": {"eV": -0.04, "percent_on_the_guest": 0}, "lowest_empty_orbital": {"eV": 1.8, "percent_on_the_guest": 0}}}}, "DD-RSH-CAM": {"moments_and_shares": "Hirshfeld's and Voronoi's, in our DFT code", "nearest_atoms_of_the_replaced_atom_Å": {"Se": [2.66, 2.67, 2.68, 3.21, 3.25, 3.25]}, "by_charge": {"+1": {"nearest_atoms_Å": {"Se": [3.05, 3.05, 3.06, 3.11, 3.13, 3.14, 3.2]}, "guest_off_its_site_Å": 0.72, "largest_move_of_a_host_atom_Å": 0.87, "the_cell's_moment_μB": 0, "highest_filled_orbital": {"eV": -0.14, "percent_on_the_guest": 0}, "lowest_empty_orbital": {"eV": 1.54, "percent_on_the_guest": 0}}, "-1": {"nearest_atoms_Å": {"Se": [3.07, 3.09, 3.09, 3.11, 3.12, 3.14, 3.45]}, "guest_off_its_site_Å": 0.44, "largest_move_of_a_host_atom_Å": 0.22, "the_cell's_moment_μB": 0, "highest_filled_orbital": {"eV": -0.05, "percent_on_the_guest": 0}, "lowest_empty_orbital": {"eV": 1.72, "percent_on_the_guest": 0}}}}}, "structure": {"host": {"relaxed_in": "r²SCAN+rVV10", "relaxed_by": "our DFT code", "cell": {"a": 12.011, "b": 3.989, "c": 11.609}, "sites": [["Sb", "4c", 0.0304, 0.25, 0.171], ["Sb", "4c", 0.3552, 0.25, 0.9615], ["Se", "4c", 0.0531, 0.25, 0.6286], ["Se", "4c", 0.2104, 0.25, 0.3061], ["Se", "4c", 0.3721, 0.25, 0.5542]], "starting_structure": "a measured one from the Crystallography Open Database"}, "defect_in_r²SCAN+rVV10": {"supercell_vectors_Å": [[0.0, 0.0, -11.609], [0.0, -11.966, 0.0], [-12.011, 0.0, 0.0]], "the_16_nearest_atoms_from_the_guest_by_charge_Å": {"+1": [["Se", -0.4, 1.9, 2.34], ["Se", 2.08, -1.99, -0.98], ["Se", -1.22, -0.1, -2.79], ["Se", 1.82, 2.02, -1.49], ["Se", 2.88, -0.76, 0.93], ["Se", -0.33, -2.13, 2.28], ["Se", -3.18, -0.13, 0.12], ["Sb", 0.66, 3.91, -0.17], ["Sb", 0.67, -4.14, 0.11], ["Sb", 0.09, 1.93, -3.88], ["Sb", 2.1, -2.18, 3.23], ["Sb", 1.94, 2.02, 3.43], ["Sb", -1.47, -0.04, 4.28], ["Sb", 0.03, -2.05, -4.23], ["Sb", -3.98, 1.89, -1.69], ["Sb", -3.89, -2.13, -1.72]], "-1": [["Se", 2.64, 0.01, 1.56], ["Se", -1.49, 0.03, -2.69], ["Se", 1.64, 2.15, -1.49], ["Se", 1.64, -2.16, -1.51], ["Se", -0.55, -1.97, 2.34], ["Se", -0.54, 2.01, 2.34], ["Se", -3.41, 0.03, 0.22], ["Sb", 0.47, 4.0, -0.12], ["Sb", 0.47, -4.01, -0.14], ["Sb", 1.88, -1.94, 3.28], ["Sb", 1.89, 1.93, 3.29], ["Sb", -0.22, -1.99, -3.97], ["Sb", -0.23, 2.07, -3.95], ["Sb", -1.63, 0.05, 4.29], ["Sb", -4.19, -1.98, -1.59], ["Sb", -4.19, 2.05, -1.58]]}}}, "notes": {"on all the methods": ["Charges from +1 to −1 were calculated, in a supercell of 60 atoms whose images lie 11.6 Å apart. There, at one mean-value k-point, away from Γ, VASP relaxed 57 defect structures with PBEsol, and then, with r²SCAN+rVV10, the best at each charge that the defect held. A relaxation stops, often at its first step in the second functional, once it is predicted to gain under 4 meV more in the first or 8 meV in the second (16 after its first step), and that gain is counted. One that runs out of steps may have up to 50 meV left. The size correction (after Kumagai and Oba) uses a static permittivity of 13 to 109 by axis. Of the structures in PBEsol, 20 began from random distortions on the reported site, at charges of +1, 0 and −1, and seven of these came to no usable end. Where PBEsol left other forms near the best there, the lowest few were relaxed in r²SCAN+rVV10 too. That stage found no clearly lower state that is counted. Each of two sites of Sb had its own search through the charges. The numbers here are for the site Sb1, on which the defect costs least in r²SCAN+rVV10, to within 0.05 eV, at a charge of +1.", "The levels on the other site are only for information, and are from r²SCAN+rVV10's energies in the first supercell, counted from HSE06's valence-band top. On Sb2 it costs 0.17 eV more in mid-gap, and has (+1/−1) at 0.25 eV.", "This Sr has no valence electron left to give once the defect's charge is −1, so at +1 the further holes are on the host's atoms.", "Only the nearest neighbours are listed, so longer bonds may be left out.", "An element's sites are numbered in the order in which the structure lists them.", "Every value leaves out spin–orbit coupling, which in r²SCAN+rVV10 narrows the host's gap by 0.09 eV (8%).", "The host was relaxed with its symmetry kept. On a coarser k-mesh that both codes took, VASP's gap with the supercell's PAW files differs from our DFT code's in HSE06 by −0.030 eV (−2.1%), and in DD-RSH-CAM by −0.054 eV (−4.0%). The conduction-band bottom is set by our DFT code's gap, so depths below it from VASP's cells would change by as much against VASP's own.", "DD-RSH-CAM's share of exact exchange comes from the electronic permittivity in r²SCAN, and wasn't made self-consistent. Fitted to the screening in the random-phase approximation on r²SCAN's bands, its inverse range is 1.19 Å⁻¹.", "The search can still miss a lower structure. In 91 settled defects of a random sample, twelve further random starting structures at each charge that they held lowered the least energy at some Fermi level by over 0.1 eV in 11, in r²SCAN's first supercell. The median of those falls was 0.4 eV (17% of the gap), and the largest 1.9 eV. Counting unstable charges too, 27 of 424 states fell by over 0.1 eV. This record's values include no such further random structures.", "To scale any error here, 0.1 eV is 7.1% of this crystal's gap in HSE06. The tests and other runs of ours that the methods' notes cite mostly used earlier builds of the programs."], "on r²SCAN+rVV10": ["Aligned by the mean electrostatic potential, HSE06's valence-band top lies 0.21 eV below r²SCAN+rVV10's, and its conduction-band bottom 0.12 eV above r²SCAN+rVV10's, whose gap is 1.09 eV with the supercell's settings. Unless it is said below, a deep level stays put while those edges move, so its depth changes by that edge's shift.", "With r²SCAN+rVV10, VASP also relaxed the states that are stable or nearly so in a larger supercell, of 120 atoms whose images lie 16.7 Å apart, and corrected them likewise. That changed their energies by −0.01 eV at +1, −0.04 eV at 0 and 0.00 eV at −1. In that cell they and the perfect crystal were last relaxed with four k-points in place of one, which by itself changed their energies by up to 0.02 eV, except that a state with a trapped or a widely spread carrier kept one, and takes that change from a state without it. The results include those changes, while the structures are the first cell's. Any other charge takes the change of the nearest one that was repeated. Counting from the valence-band top, the first cell alone gave (+1/−1) at 0.29 eV.", "The level (+1/−1) takes more than one electron at once (negative U), and there the charge 0 lies 0.29 eV higher.", "At a charge of −1, it has 7 Se at 3.07 to 3.42 Å, where Sb had 6 Se at 2.67 to 3.23 Å, and lies 0.4 Å off the site. At a charge of +1, it has 7 Se at 3.04 to 3.19 Å, where Sb had 6 Se at 2.67 to 3.23 Å, and lies 0.7 Å off the site, and one Se atom has moved 0.8 Å off its site, and two Se have formed a bond of 2.41 Å.", "With the Fermi level less than 0.43 eV below the conduction-band bottom its energy is below zero, so it would form until it had pushed the Fermi level back.", "The chemical potentials rest on energies at 0 K in r²SCAN+rVV10, by our DFT code, of the elements, the host and any competing phases, each relaxed within its symmetry and searched for lower magnetic states in small cells. Those phases were picked from lists of known and predicted crystals by earlier calculations and learned potentials' estimates, so one may have been missed. Unmeasured cells that seem to be only the host with a little of the guest weren't counted.", "The formation energy depends only on the difference between the two chemical potentials, and other pairs may give the same."], "on HSE06": ["Our DFT code then relaxed the perfect cell and three of the defect's structures in HSE06, on the same lattice but without dispersion forces. The perfect cell's atoms moved by up to 0.03 Å, which gained 0.14 eV, and the defect's structures were given the same moves beforehand. The valence-band top and the gap of 1.44 eV are HSE06's by our DFT code for the crystal's own cell, whose atoms were relaxed likewise, but on a k-mesh and with its symmetry kept. That widened the gap by 0.03 eV.", "At each structure's end our DFT code searched for a lower electronic state, with the net spin free. The atoms were held in that search, so it can miss a state that is lower only once they have moved. For the states that count it found none more than 0.03 eV lower.", "With r²SCAN+rVV10, VASP also relaxed the states that are stable or nearly so in a larger supercell, of 120 atoms whose images lie 16.7 Å apart, and corrected them likewise. That changed their energies by −0.01 eV at +1, −0.04 eV at 0 and 0.00 eV at −1. In that cell they and the perfect crystal were last relaxed with four k-points in place of one, which by itself changed their energies by up to 0.02 eV, except that a state with a trapped or a widely spread carrier kept one, and takes that change from a state without it. HSE06 wasn't run in that cell, and its energies at those charges are given the same changes. Any other charge takes the change of the nearest one that was repeated.", "As the Fermi level rises through the gap, the defect's charge goes from +1 to −1. (+1/−1) lies 0.37 eV above the valence-band top and 1.07 eV below the conduction-band bottom. It takes more than one electron at once (negative U), and there the charge 0 lies 0.27 eV higher.", "Counting from the valence-band top, the study from r²SCAN+rVV10's energies, in HSE06's gap of 1.41 eV on r²SCAN's structure, has (+1/−1) at 0.30 eV.", "At a charge of −1, it has 7 Se at 3.07 to 3.44 Å, where Sb had 6 Se at 2.64 to 3.27 Å, and lies 0.5 Å off the site. At a charge of +1, it has 7 Se at 3.05 to 3.20 Å, where Sb had 5 Se at 2.64 to 3.23 Å, and lies 0.7 Å off the site, and one Se atom has moved 0.9 Å off its site, and two Se have formed a bond of 2.38 Å.", "The defect's own relaxation in HSE06 gained 0.03 eV at +1, 0.02 eV at 0 and 0.02 eV at −1."], "on DD-RSH-CAM": ["Our DFT code then relaxed the perfect cell and three of the defect's structures in DD-RSH-CAM, on the same lattice but without dispersion forces. The perfect cell's atoms moved by up to 0.03 Å, which gained 0.07 eV, and the defect's structures were given the same moves beforehand. The valence-band top and the gap of 1.37 eV are DD-RSH-CAM's by our DFT code for the crystal's own cell, whose atoms were relaxed likewise, but on a k-mesh and with its symmetry kept. That widened the gap by 0.02 eV. DD-RSH-CAM's share of exact exchange falls from 100% at short range to 7% at long range, which is the inverse of the crystal's electronic permittivity, and is half way between at 0.4 Å.", "At each structure's end our DFT code searched for a lower electronic state, with the net spin free. The atoms were held in that search, so it can miss a state that is lower only once they have moved. For the states that count it found none more than 0.03 eV lower.", "With r²SCAN+rVV10, VASP also relaxed the states that are stable or nearly so in a larger supercell, of 120 atoms whose images lie 16.7 Å apart, and corrected them likewise. That changed their energies by −0.01 eV at +1, −0.04 eV at 0 and 0.00 eV at −1. In that cell they and the perfect crystal were last relaxed with four k-points in place of one, which by itself changed their energies by up to 0.02 eV, except that a state with a trapped or a widely spread carrier kept one, and takes that change from a state without it. DD-RSH-CAM wasn't run in that cell, and its energies at those charges are given the same changes. Any other charge takes the change of the nearest one that was repeated.", "As the Fermi level rises through the gap, the defect's charge goes from +1 to −1. (+1/−1) lies 0.33 eV above the valence-band top and 1.04 eV below the conduction-band bottom. It takes more than one electron at once (negative U), and there the charge 0 lies 0.22 eV higher.", "Counting from the valence-band top, the study from r²SCAN+rVV10's energies, in HSE06's gap of 1.4 eV, has (+1/−1) at 0.30 eV. That puts (+1/−1) 1.12 eV below HSE06's conduction-band bottom.", "At a charge of −1, it has 7 Se at 3.07 to 3.45 Å, where Sb had 6 Se at 2.65 to 3.26 Å, and lies 0.4 Å off the site. At a charge of +1, it has 7 Se at 3.05 to 3.20 Å, where Sb had 6 Se at 2.65 to 3.26 Å, and lies 0.7 Å off the site, and one Se atom has moved 0.9 Å off its site, and two Se have formed a bond of 2.38 Å.", "The defect's own relaxation in DD-RSH-CAM gained 0.02 eV at +1, 0.01 eV at 0 and 0.01 eV at −1."]}, "run_times": ["HSE06 single point, with a search for lower states, in our DFT code (60 atoms): 223 s on 8 vCPUs (AMD EPYC).", "HSE06 relaxation, with a search for lower states, in our DFT code, 4 runs (60 atoms): 258 to 1,555 s each on 8 vCPUs (AMD EPYC, Intel Xeon).", "HSE06 band edges of the host in our DFT code (20 atoms): 21 s on 16 vCPUs (AMD EPYC).", "HSE06 relaxation of the host's own cell in our DFT code (20 atoms): 90 s on 8 vCPUs (AMD EPYC).", "HSE06 band edges of the host in our DFT code (20 atoms): 42 s on 8 vCPUs (Intel Xeon).", "DD-RSH-CAM single point, with a search for lower states, in our DFT code (60 atoms): 271 s on 8 vCPUs (AMD EPYC).", "DD-RSH-CAM relaxation, with a search for lower states, in our DFT code, 4 runs (60 atoms): 269 to 4,035 s each on 8 vCPUs (AMD EPYC, Intel Xeon).", "DD-RSH-CAM band edges of the host in our DFT code (20 atoms): 33 s on 16 vCPUs (AMD EPYC).", "DD-RSH-CAM relaxation of the host's own cell in our DFT code (20 atoms): 147 s on 8 vCPUs (AMD EPYC).", "DD-RSH-CAM band edges of the host in our DFT code (20 atoms): 92 s on 8 vCPUs (AMD EPYC).", "HSE06 single point of a reference in our DFT code, 2 runs (1 to 2 atoms): 14 to 18 s each on 8 vCPUs (AMD EPYC, Intel Xeon).", "r²SCAN+rVV10 single point, with a search for lower states, in our DFT code, 3 runs (60 atoms): 75 to 104 s each on 8 vCPUs (AMD EPYC, Intel Xeon).", "r²SCAN+rVV10 single point of a reference in our DFT code, 2 runs (1 to 2 atoms): 8 to 10 s each on 8 vCPUs (AMD EPYC, Intel Xeon)."]}